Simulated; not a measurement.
{"formula": "Rb2Mo3As3", "space_group": "P-6m2", "property": "orbital make-up of the electronic states", "method": {"name": "r²SCAN+rVV10, with Löwdin's projections of the states", "program": "our DFT code", "known_error": "In our tests on 61 crystals, our DFT code and VASP agreed within 0.05 eV on a centre and 1 point on a share nine times in ten, but another choice of orbitals often changes a share by 10 to 60% of itself, and typically moves a centre by 0.1 eV, or by 0.3 for an early metal's d and 0.7 for a metal's p."}, "notes": ["Our DFT code projects the states on free atoms' orbitals, made orthogonal by Löwdin's method, and our own script averages over energy, so counts and shares are approximate.", "A shell's centre is the mean energy of the middle 80% of its filled states, over all its element's atoms, and its marks are the means around their 10% and 90% points. Its count includes its share of the bonds, so a formally empty shell has one too.", "Energies are from the Fermi level, and states are counted down to −17 eV. A shell may have gaps between its marks, so its centre is a mean and needn't be a level. Weight in a distant band can pull a mark far out, and the centre too.", "Densities of states are of both spins, and are converged to about 5%, except beside narrow peaks and in dips. Those at the Fermi level are averaged over about 0.1 eV, so beside a steep edge they take in its tail.", "The empty d shell of Rb isn't projected on, though those of Ca, Sr and Ba are. So the other atoms' figures take in part of that weight, and can read up to about a fifth higher than they would beside one of those three.", "The rest of the states lies in shells that aren't named, such as most elements' outer s, or in no orbital, as between the atoms. Most metals' empty p shells aren't projected on, so their neighbours' counts and shares take in part of that weight.", "These states are calculated without spin–orbit coupling, which would split Rb 4p."], "values": {"filled_shells": {"Rb 4p": {"electrons_per_atom": 6.0, "centre_eV": -12.08, "lower_mark_eV": -12.3, "upper_mark_eV": -11.6}, "Mo 4d": {"electrons_per_atom": 5.2, "centre_eV": -2.23, "lower_mark_eV": -5.1, "upper_mark_eV": -0.5}, "As 4s": {"electrons_per_atom": 1.7, "centre_eV": -10.56, "lower_mark_eV": -11.6, "upper_mark_eV": -6.8}, "As 4p": {"electrons_per_atom": 3.9, "centre_eV": -2.46, "lower_mark_eV": -4.3, "upper_mark_eV": -0.6}}, "states_at_the_fermi_level_per_eV_per_atom": 0.35, "mean_states_per_eV_per_atom_in_ranges_from_the_fermi_level": {"−1.5 to 0 eV": 0.84, "−0.3 to 0 eV": 0.63, "0 to 0.3 eV": 0.29, "0 to 1.5 eV": 0.27}, "shares_at_the_fermi_level_percent": {"Mo 4d": 58, "As 4p": 34, "As 4s": 1, "the rest": 7}, "states_at_the_fermi_level_per_eV_per_atom_of_its_element": {"Mo 4d": 0.54, "As 4s": 0.008, "As 4p": 0.31}}, "structure": {"cell": {"a": 10.403, "c": 4.432}, "sites": [["Rb", "1a", 0, 0, 0], ["Rb", "3k", 0.2053, 0.7947, 0.5], ["Mo", "3j", 0.7577, 0.2423, 0], ["Mo", "3k", 0.5804, 0.4196, 0.5], ["As", "3j", 0.4988, 0.5012, 0], ["As", "3k", 0.8362, 0.1638, 0.5]], "relaxed_in": "r²SCAN+rVV10", "starting_structure": "a calculated one from the Open Quantum Materials Database"}, "ground_state": {"method": "r²SCAN+rVV10", "program": "our DFT code", "energy_above_hull_meV_per_atom": 0, "magnetic_order": "none"}, "notes_on_the_results": {"notes": ["Within 1.5 eV of the Fermi level the density of states, per eV and atom and averaged over about 0.1 eV, is highest (1.32) at −0.95 eV. It stays above half of that from −1.93 to −0.18 eV, which reaches beyond those 1.5 eV. Within 1.5 eV of the Fermi level it is lowest (0.022) at +0.95 eV."]}, "run_times": {"this_property": ["Our DFT code, r²SCAN+rVV10 single point with density of states (16 atoms, 128 k-points, 960-point k-mesh for the density of states): 75 s on 16 vCPUs (AMD EPYC)."]}}